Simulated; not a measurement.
{"formula": "MgVP2O7", "space_group": "P-1", "property": "band gap", "method": {"name": "HSE06, without phonons or spin–orbit coupling", "program": "dft", "known_error": "In our tests on seven magnetic oxides of Ti or V, HSE06's gap was 0.9 to 2.2 eV wider than the measured one."}, "notes": ["The least direct gap is taken within one spin.", "Excitations within a partly filled d shell can absorb light far below this gap.", "Coordinates of k are in the reciprocal axes of the conventional cell.", "The remaining notes are on the crystal's structure and ground state.", "r²SCAN+U can choose the wrong magnetic order, or give one to a crystal that really has none."], "caution": "The crystal's structure or ground state is in some doubt; see the notes after the results.", "values": {"band_gap_eV": 3.54, "gap_type": "indirect", "valence_top_at": "zone-boundary point k = (0, 0, 0.5)", "conduction_bottom_at": "Γ", "least_direct_gap_eV": 3.59, "least_direct_gap_at": "Γ", "sizes_of_the_largest_moments_within_atomic_spheres_μB": {"V": 2.22}}, "structure": {"cell": {"a": 6.389, "b": 6.489, "c": 6.593, "alpha": 82.26, "beta": 64.42, "gamma": 80.69}, "sites": [["Mg", "2i", 0.2045, 0.1483, 0.3583], ["V", "2i", 0.3886, 0.3323, 0.7288], ["P", "2i", 0.1397, 0.6219, 0.194], ["P", "2i", 0.2678, 0.8409, 0.7448], ["O", "2i", 0.0966, 0.7608, 0.9889], ["O", "2i", 0.1031, 0.9359, 0.6372], ["O", "2i", 0.1083, 0.357, 0.6191], ["O", "2i", 0.2268, 0.3979, 0.1204], ["O", "2i", 0.3059, 0.7312, 0.234], ["O", "2i", 0.425, 0.9909, 0.7539], ["O", "2i", 0.4275, 0.6508, 0.6311]], "relaxed_in": "r²SCAN+U (U = 1 eV on V)", "starting_structure": "a calculated one from the Materials Project"}, "ground_state": {"method": "r²SCAN+U", "program": "dft", "energy_above_hull_meV_per_atom": 47, "band_gap_eV": 2.59, "magnetic_order": "ferromagnetic", "kind_of_order_is_decided_in_this_method": false}, "notes_on_the_results": {"notes": ["Both edges belong to the majority spin.", "The remaining notes are on the crystal's structure and ground state.", "Another structure of this formula, one from the Materials Project in space group P2_1/c, lies 37 meV per atom below the crystal.", "The magnetic order is undecided, since the lowest states are too close to rank with confidence.", "The gap depends on the order: in r²SCAN+U and on the same k-points, another state, with opposed spins and no net moment, has a gap that is 0.11 eV wider."]}, "run_times": {"this_property": ["HSE06 single point with band energies (22 atoms, 36 k-points, bands at 6 k-points, spin-polarised): 46 s on 16 vCPUs (AMD EPYC)."]}}